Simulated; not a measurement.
{"fragment": "cyclo[CH2CH2CH2CH2CH2CH2CH2CH2]", "formula": "C8H16", "face": "IrSi(011)", "about": "Part of a network of reactions for the thermal atomic layer deposition of IrSi on itself. The slab was cut from the crystal at rev-vdW-DF2's lattice (a = 5.556, b = 3.295, c = 6.265 Å), and is 7.4 Å thick, with its lowest 50% of atoms held and Si outermost. In rev-vdW-DF2 it had the lowest surface energy, by only 1 to 3%, of 38 endings of 9 low-index faces that aren't polar, each in its smallest cell, at chemical potentials midway between those of the film's equilibria with its two neighbouring solids. In rev-vdW-DF2's tests of this slab with Cl, CO and an adatom, a finer k-mesh than the energies' moved an energy of adsorption by up to 0.03 eV (1.6%), and more held layers by 0.07 eV (4.1%), where the percentages are of those energies' mean size.", "method": "Plane-wave PAW DFT. rev-vdW-DF2 made the structures and vibrations, from starts that learned potentials proposed, and r²SCAN+rVV10, optB88-vdW and RPBE are single points on those structures. optB88-vdW is close kin to rev-vdW-DF2, so their agreement shows little, and RPBE has no dispersion, so it binds large fragments too weakly. A star marks what is adsorbed. Each fragment is alone in its cell on a clean face, where a film that grows is crowded and rough. Energies are electronic, with no zero-point energy unless they say so. The slab is Ir48Si48, with its lowest 48 atoms held, in a cell of 1.57 nm² by 25 Å, with a dipole correction. Its k-mesh is 2×2 shifted for structures and 2×2 shifted for energies, which are extrapolated from a Gaussian smearing of 0.2 eV. Each energy had a search for lower electronic states. rev-vdW-DF2's also tested for a magnet, and the other methods have spin only where it found one. Free molecules and solids were relaxed in rev-vdW-DF2 too, in cells and meshes of their own, and each method has one cutoff for them and the slab. Atoms count as bonded within 1.22 times the sum of their covalent radii plus 0.1 Å, and hollows of different stacking aren't told apart. Wavenumbers are with the slab held still, so by the reduced mass the stretch of a bond to one of its atoms is too low, by up to about half where that atom is much the lighter.", "search": "The learned potential PET-MAD relaxed 112 starts, which were made by docking it at random sites. It then tried 96 changes to the lowest. Another learned potential relaxed 144 more starts. DFT relaxed 5 of the proposed structures.", "known_errors": ["Against 9 binding energies of H, O and small molecules on Ru, Rh and Ir, derived from measurements, the mean absolute error was 0.33 eV (29% of the mean size) in rev-vdW-DF2, 0.49 (43%) in r²SCAN+rVV10, 0.33 (29%) in optB88-vdW and 0.29 (25%) in RPBE. In rev-vdW-DF2, all of them were too strong. RPBE's error is mostly that of NH₃ and two alkanes, which it binds too weakly or not at all. In rev-vdW-DF2, 7 differences between them of over 0.2 eV (0.61 on average) were 25% off, and 100% had the right sign. So rev-vdW-DF2 missed our pass mark (0.2 eV and 25%, with differences under 50% off and 85% right in sign). Trends between faces are barely tested. No measured case had a halogen, a precursor or a large ligand, or was on Mo or a compound.", "A random 75 early fragments were searched again, about three times as hard and from another seed. In rev-vdW-DF2 that found a state over 0.1 eV lower (3% of a mean formation energy) in 6 of them, by at most 0.8 eV. The larger ones among them had had about 50 to 65 starts on PET-MAD, where later ones have 112."], "adsorption_energy_eV": {"reaction": "cyclo[CH2CH2CH2CH2CH2CH2CH2CH2](g) → cyclo[CH2CH2CH2CH2CH2CH2CH2CH2]*", "rev-vdW-DF2": -0.64, "r²SCAN+rVV10": -0.74, "optB88-vdW": -0.77, "RPBE": 0.38, "range": "1.15 eV, 182% of their mean size (0.13 eV without RPBE)", "signs": "differ, but only by RPBE's"}, "formation_energy_eV": {"reaction": "8 CH4(g) → cyclo[CH2CH2CH2CH2CH2CH2CH2CH2]* + 8 H2(g)", "rev-vdW-DF2": 4.83, "r²SCAN+rVV10": 5.44, "optB88-vdW": 4.69, "RPBE": 7.18, "range": "2.49 eV, 45% of their mean size (0.75 eV without RPBE)", "signs": "agree"}, "desorption": {"about": "Whole, by detailed balance with an ideal gas, assuming that every collision sticks with no barrier, on 15 sites a nm². It may react sooner. The adsorbate's atoms vibrate harmonically on a rigid slab, with imaginary modes and those under 50 cm⁻¹ raised to that, which understates the entropy of what is loosely bound.", "°C": [200, 300, 400], "rev-vdW-DF2_zero_point_change_on_adsorbing_eV": -0.02, "free_energy_of_adsorption_at_10_Pa_eV": {"rev-vdW-DF2": [0.58, 0.82, 1.06], "r²SCAN+rVV10": [0.47, 0.72, 0.96], "optB88-vdW": [0.44, 0.69, 0.93]}, "log10_rate_constant_per_s": {"rev-vdW-DF2": [10.0, 11.1, 11.8], "r²SCAN+rVV10": [8.9, 10.1, 11.0], "optB88-vdW": [8.6, 9.9, 10.8], "range": [1.4, 1.2, 1.0]}, "unbound_at_this_structure_or_too_weakly_bound_for_a_rate_in": ["RPBE"]}, "in_rev-vdW-DF2": {"bonded": "no bond to the slab", "bonds_to_the_slab_Å": "none, and the nearest contact is 2.43 Å", "own_bonds_Å": {"C1–C4": 1.53, "C4–C7": 1.54, "C7–C10": 1.54, "C10–C13": 1.53, "C13–C16": 1.54, "C16–C19": 1.54, "C1–C22": 1.53, "C19–C22": 1.54}, "bader_charge_e": -0.03, "bader_charges_e": {"C1": 0.03, "C4": 0.04, "C7": 0.04, "C10": 0.03, "C13": 0.05, "C16": 0.04, "C19": 0.05, "C22": 0.05}, "work_function_eV": {"clean": 4.95, "with_it": 4.7}, "largest_move_of_a_slab_atom_Å": 0.02, "wavenumbers_cm-1": "30 31 43 55 57 62 147 204 218 241 289 324 362 438 470 511 684 746 751 783 793 835 859 928 944 953 968 1029 1070 1076 1086 1102 1115 1150 1200 1209 1236 1238 1262 1272 1308 1315 1321 1329 1333 1340 1349 1358 1396 1402 1422 1427 1429 1435 1446 1461 2737 2783 2891 2893 2903 2908 2916 2922 2926 2928 2934 2940 2943 2953 2959 2972", "poses_and_their_eV_above_it_on_the_structures_mesh": [["no bond to the slab", 0.0], ["no bond to the slab", 0.02]], "structure_Å": "C1 0.00 0.00 2.79; H2 -0.62 -0.40 1.96; H3 0.59 0.82 2.32; C4 0.98 -1.08 3.24; H5 1.65 -0.68 4.03; H6 1.65 -1.29 2.38; C7 0.39 -2.42 3.70; H8 0.09 -2.36 4.76; H9 1.21 -3.16 3.68; C10 -0.79 -2.96 2.87; H11 -0.72 -2.57 1.83; H12 -0.69 -4.05 2.77; C13 -2.20 -2.70 3.43; H14 -2.91 -3.25 2.79; H15 -2.26 -3.16 4.43; C16 -2.69 -1.25 3.54; H17 -3.75 -1.29 3.86; H18 -2.71 -0.78 2.54; C19 -1.91 -0.34 4.52; H20 -2.63 0.27 5.09; H21 -1.41 -0.97 5.27; C22 -0.91 0.61 3.85; H23 -1.48 1.43 3.37; H24 -0.29 1.09 4.63"}, "run_times": ["a search for a fragment's poses with the learned potential PET-MAD (120 atoms): 1,083 s on 16 vCPUs (Intel Xeon).", "relaxations with a learned potential, and not DFT (120 atoms): 27 s on one shared H100.", "rev-vdW-DF2 relaxation of a slab, 6 runs (96 to 120 atoms): 55 to 1,250 s each on 16 vCPUs (AMD EPYC, Intel Xeon).", "rev-vdW-DF2 single point on a slab, with a search for lower electronic states, 3 runs (96 to 120 atoms): 29 to 274 s each on 16 vCPUs (AMD EPYC).", "r²SCAN+rVV10 single point on a slab, with a search for lower electronic states, 2 runs (96 to 120 atoms): 116 to 224 s each on 16 vCPUs (AMD EPYC, Intel Xeon).", "optB88-vdW single point on a slab, with a search for lower electronic states, 2 runs (96 to 120 atoms): 31 to 97 s each on 16 vCPUs (AMD EPYC, Intel Xeon).", "RPBE single point on a slab, with a search for lower electronic states, 2 runs (96 to 120 atoms): 21 to 30 s each on 16 vCPUs (AMD EPYC).", "rev-vdW-DF2 force constants of an adsorbate by finite differences in the DFT code, 4 runs (120 atoms): 868 to 3,195 s each on 16 vCPUs (AMD EPYC, Intel Xeon)."]}